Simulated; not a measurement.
{"formula": "Eu2CuO4", "space_group": "I4/mmm", "property": "altermagnetism and spin splitting", "method": {"name": "r²SCAN+U (U = 3 eV on Cu)", "program": "dft", "known_error": "Its classing of a given order agreed with a second analysis for all 137 antiferromagnets in our tests, so it is as sure as the calculated order and structure."}, "notes": ["The remaining notes are on the crystal's structure and ground state.", "r²SCAN puts Eu's filled 4f levels too high, which narrows the gap of a compound of divalent Eu or closes it, and its volume can be 5% too small. It also binds trivalent Eu too weakly, by about 0.6 eV for each Eu atom beyond its usual error, in our test against measurement.", "Beside the open 4f shell of trivalent Ce, Eu or Yb, the gap in r²SCAN+U usually opens at the 4f levels, and was 4 to 8 times too narrow in our tests on five oxides.", "r²SCAN+U can choose the wrong magnetic order, or give one to a crystal that really has none."], "caution": "The crystal's structure or ground state is in some doubt; see the notes after the results.", "values": {"is_altermagnet": false, "largest_spin_moment_within_a_sphere_μB": 5.95}, "structure": {"cell": {"a": 3.893, "c": 11.911}, "sites": [["Eu", "4e", 0, 0, 0.3516], ["Cu", "2a", 0, 0, 0], ["O", "4c", 0, 0.5, 0], ["O", "4d", 0, 0.5, 0.25]], "relaxed_in": "r²SCAN+U (U = 3 eV on Cu)", "starting_structure": "a calculated one from the Materials Project"}, "ground_state": {"method": "r²SCAN+U", "program": "dft", "energy_above_hull_meV_per_atom": 0, "magnetic_order": "antiferromagnetic"}, "notes_on_the_results": {"notes": ["In the calculated order, Cu spins are opposed in all of the Cu–Cu pairs at 3.89 Å and in none at 5.51 Å. In the calculated order, Eu spins are parallel out to 3.53 Å, and opposed in half of the Eu–Eu pairs at 3.67 Å and in all at 3.89 Å. The real crystal's pattern can be another.", "It isn't an altermagnet, since a translation takes one spin's atoms to the other's, which makes the two spins' bands the same at every k-point. None of the orders that were searched is one.", "The remaining notes are on the crystal's structure and ground state.", "Its Eu has a moment of about 6 μB, which marks it as trivalent, or nearly so. The real trivalent ion has no moment in its ground state, since its orbital moment, which is left out here, cancels its spin. r²SCAN+U also puts its one empty majority-spin 4f level at or just above the Fermi level, which closes any real gap or makes it far too narrow."]}}